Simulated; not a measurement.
{"formula": "Cs2HgSn3S8", "space_group": "P2_12_12_1", "property": "a calculation that gave no result", "of": "a U for most anions' p and metals' d shells, and the gap", "method": {"name": "ACBN0, starting from the crystal as relaxed in r²SCAN+rVV10", "program": "Octopus 16.4", "in_general": "ACBN0 gives most anions' p shells and most metals' filled or filling d shells a U, from their Hartree–Fock energy, self-consistently in PBEsol without spin–orbit coupling. Its orbitals aren't orthogonalised, which can change gaps by 1 eV. A magnet starts from its ground state's order, and its orbitals' states aren't searched. On 67 crystals, four magnetic, our tests missed measured gaps by 0.5 eV on average, and by up to 2.4. Our own scripts read the gaps from them."}, "notes": ["Its times may leave out other runs that it had begun."], "structure": {"cell": {"a": 7.676, "b": 12.216, "c": 17.966}, "sites": [["Cs", "4a", 0.2353, 0.1836, 0.1594], ["Cs", "4a", 0.2468, 0.1297, 0.5515], ["Hg", "4a", 0.0262, 0.9956, 0.3488], ["Sn", "4a", 0.0147, 0.4787, 0.653], ["Sn", "4a", 0.2318, 0.4242, 0.9845], ["Sn", "4a", 0.2364, 0.4487, 0.322], ["S", "4a", 0.0059, 0.1013, 0.7385], ["S", "4a", 0.0018, 0.614, 0.5518], ["S", "4a", 0.0246, 0.8815, 0.2283], ["S", "4a", 0.0334, 0.8687, 0.4617], ["S", "4a", 0.2305, 0.8625, 0.8528], ["S", "4a", 0.2316, 0.6282, 0.1594], ["S", "4a", 0.2365, 0.6178, 0.9506], ["S", "4a", 0.2421, 0.6422, 0.3575]], "relaxed_in": "r²SCAN+rVV10", "starting_structure": "a measured one from the Crystallography Open Database"}, "notes_on_the_results": {"notes": ["The calculation was stopped at our limit on time or memory, which doesn't show that ACBN0 fails here."]}, "run_times": {"this_calculation": ["Octopus, PBEsol ACBN0 self-consistent DFT+U ground state, unfinished (56 atoms, 2×2×2 k-mesh, 46×72×106 real-space grid): 9.8 h on 60 vCPUs (Intel Xeon)."]}}